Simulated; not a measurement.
{"formula": "CoP", "space_group": "Pnma", "property": "the elastic constants, and the bulk, shear and Young's moduli", "method": {"name": "small strains, starting from the crystal as relaxed in PBE", "program": "our DFT code", "run_in": "PBE", "as_run": ["Our DFT code strained the relaxed crystal, in PBE."], "in_general": "The cell is strained slightly along each independent direction, its atoms are relaxed, and the elastic constants are read from the stresses, in the ground state's own method and magnetic order. The moduli are Hill's means for a dense polycrystal at 0 K. They say how a perfect crystal gives at first, and nothing of when it yields or breaks. Our DFT code, VASP or ABINIT gives the forces and stresses, and our own scripts fit the constants to them. Outside our DFT code they also relax the atoms, and they correct VASP's stress for its cutoff."}, "notes": ["Our DFT code strained the relaxed crystal, in PBE."], "values": {"bulk_modulus_in_GPa": 196, "shear_modulus_in_GPa": 110, "Young's_modulus_in_GPa": 278}, "structure": {"cell": {"a": 5.066, "b": 3.268, "c": 5.542}, "sites": [["Co", "4c", 0.0001, 0.25, 0.1965], ["P", "4c", 0.1913, 0.25, 0.5824]], "relaxed_in": "PBE", "starting_structure": "a measured one from the Crystallography Open Database"}, "notes_on_the_results": {"notes": ["Elastic constants in GPa (atoms relaxed under strains of about 2%, x along a and y in the plane of a and b): C₁₁ = 352, C₁₂ = 137, C₁₃ = 118, C₂₂ = 302, C₂₃ = 139, C₃₃ = 322, C₄₄ = 114, C₅₅ = 132, C₆₆ = 115.", "A polycrystal, by Hill's mean: bulk modulus 196 GPa, shear modulus 110 GPa, Young's modulus 278 GPa, Poisson's ratio 0.26."]}, "run_times": {"this_calculation": ["Our DFT code, PBE relaxation in a fixed cell for the elastic constants, 6 runs (8 atoms, 3,528 k-points): from 52 s to 1.9 min (both of those: 5 steps) on 16 vCPUs, summing to 8.7 min."]}}